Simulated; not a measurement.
{"formula": "RbSrInCl6", "space_group": "P-31c", "property": "orbital make-up of the electronic states", "method": {"name": "r²SCAN+rVV10, with Löwdin's projections of the states", "program": "our DFT code", "known_error": "In our tests on 61 crystals, our DFT code and VASP agreed within 0.05 eV on a centre and 1 point on a share nine times in ten, but another choice of orbitals often changes a share by 10 to 60% of itself, and typically moves a centre by 0.1 eV, or by 0.3 for an early metal's d and 0.7 for a metal's p."}, "notes": ["Our DFT code projects the states on free atoms' orbitals, made orthogonal by Löwdin's method, and our own script averages over energy, so counts and shares are approximate.", "A shell's centre is the mean energy of the middle 80% of its filled states, over all its element's atoms, and its marks are the means around their 10% and 90% points. Its count includes its share of the bonds, so a formally empty shell has one too.", "Energies are from the valence-band top, and states are counted down to −17 eV. A shell may have gaps between its marks, so its centre is a mean and needn't be a level. Weight in a distant band can pull a mark far out, and the centre too.", "The shares of the highest filled and the lowest empty state are means over any states that are degenerate with them. Those within 0.3 eV can differ, since a flatter band nearby can outweigh that state.", "The rest of the states lies in shells that aren't named, such as most elements' outer s, or in no orbital, as between the atoms. Most metals' empty p shells aren't projected on, so their neighbours' counts and shares take in part of that weight.", "The empty d shell of Sr is projected on for the shares, and not for the counts.", "The d shell of Sr is wide enough to take in part of the neighbours' states, so its weight in the filled states can be too high.", "These states are calculated without spin–orbit coupling, which would split In 5p and Rb 4p.", "The remaining notes are on the crystal's structure and ground state.", "The gap of a halide in r²SCAN+rVV10 is typically 25 to 35% too narrow, by our tests."], "structure": {"cell": {"a": 7.173, "c": 13.161}, "sites": [["Rb", "2b", 0, 0, 0], ["Sr", "2c", "1/3", "2/3", 0.25], ["In", "2d", "2/3", "1/3", 0.25], ["Cl", "12i", 0.0374, 0.3901, 0.6375]], "relaxed_in": "r²SCAN+rVV10", "starting_structure": "a calculated one from the Alexandria database"}, "values": {"filled_shells": {"Rb 4p": {"electrons_per_atom": 6.0, "centre_eV": -8.01, "lower_mark_eV": -8.0, "upper_mark_eV": -8.0}, "In 5s": {"electrons_per_atom": 0.8, "centre_eV": -5.52, "lower_mark_eV": -13.5, "upper_mark_eV": -4.0}, "In 5p": {"electrons_per_atom": 1.4, "centre_eV": null, "lower_mark_eV": null, "upper_mark_eV": -2.1}, "Cl 3p": {"electrons_per_atom": 5.6, "centre_eV": -0.83, "lower_mark_eV": -2.4, "upper_mark_eV": -0.1}}, "shares_within_0.3_eV_of_the_valence_band_top_percent": {"Cl 3p": 98, "Sr 4d": 1, "the rest": 1}, "shares_within_0.3_eV_of_the_conduction_band_bottom_percent": {"In 5s": 50, "Cl 3p": 29, "Sr 4d": 6, "the rest": 16}, "shares_of_the_highest_filled_state_percent": {"Cl 3p": 99, "the rest": 1}, "shares_of_the_lowest_empty_state_percent": {"In 5s": 42, "Cl 3p": 22, "Sr 4d": 4, "the rest": 31}}, "ground_state": {"method": "r²SCAN+rVV10", "program": "our DFT code", "energy_above_hull_meV_per_atom": 52, "magnetic_order": "none"}, "notes_on_the_results": {"notes": ["Part of In 5p lies far down, among the s bands, which pull its lower mark down to −13.4 eV, and can pull its centre too, which comes out at −6.55 eV, so neither is given as a value.", "The highest energy at which Rb 4p holds most of the states is −7.98 eV, and the next band begins 3.80 eV above that."]}, "run_times": {"this_property": ["Our DFT code, r²SCAN+rVV10 single point with density of states, 2 runs (18 atoms, 48 k-points, 405-point k-mesh for the density of states): 14 to 48 s each on 16 vCPUs.", "Of these, the runs added for the analysis of the shells (methods run: r²SCAN+rVV10) used 13 vCPU-minutes.", "Of these, the runs added for the analysis of the band edges (methods run: r²SCAN+rVV10) used 3.7 vCPU-minutes.", "A calculation may also rest on runs that weren't added for it."]}}